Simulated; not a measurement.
{"formula": "Pd4PtIn", "space_group": "Cmmm", "property": "Bader charges", "method": {"name": "r²SCAN, with Bader's analysis of the density", "program": "our DFT code", "known_error": "In our tests on over 100 crystals, our DFT code's and VASP's mean charges of an element differed by 0.01 e in the median, and by about 0.3 e at most, in perchlorates, where our DFT code's match a calculation with all the electrons."}, "notes": ["A Bader charge is not an oxidation state: in a salt it's usually smaller, and in an alloy it also counts how the atoms share the space.", "Our own script averages the atoms' charges, and gives any maximum of the density on a bond between two like atoms of a non-metal or metalloid to those atoms.", "Electrons between the atoms, as in an electride, count as an atom's unless the density has a maximum there.", "The values leave out spin–orbit coupling."], "structure": {"cell": {"a": 4.016, "b": 11.514, "c": 4.064}, "sites": [["Pd", "4i", 0, 0.3315, 0], ["Pd", "4j", 0, 0.1669, 0.5], ["Pt", "2a", 0, 0, 0], ["In", "2c", 0.5, 0, 0.5]], "relaxed_in": "r²SCAN", "starting_structure": "a calculated one from the Alexandria database"}, "values": {"mean_charges_e": {"Pd": -0.12, "Pt": -0.5, "In": 0.98}, "mean_basin_volumes_Å3": {"Pd": 15.5, "Pt": 18.1, "In": 13.7}}, "ground_state": {"method": "r²SCAN", "program": "our DFT code", "energy_above_hull_meV_per_atom": 23, "magnetic_order": "none"}, "run_times": {"this_property": ["Our DFT code, r²SCAN single point with Bader charges (6 atoms, 900 k-points): 24 s on 4 vCPUs (AMD EPYC)."]}}